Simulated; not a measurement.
{"formula": "HgGeSe", "space_group": "P3m1", "property": "orbital make-up of the electronic states", "method": {"name": "r²SCAN+rVV10, with Löwdin's projections of the states", "program": "our DFT code", "known_error": "In our tests on 61 crystals, our DFT code and VASP agreed within 0.05 eV on a centre and 1 point on a share nine times in ten, but another choice of orbitals often changes a share by 10 to 60% of itself, and typically moves a centre by 0.1 eV, or by 0.3 for an early metal's d and 0.7 for a metal's p."}, "notes": ["Our DFT code projects the states on free atoms' orbitals, made orthogonal by Löwdin's method, and our own script averages over energy, so counts and shares are approximate.", "A shell's centre is the mean energy of the middle 80% of its filled states, over all its element's atoms, and its marks are the means around their 10% and 90% points. Its count includes its share of the bonds, so a formally empty shell has one too.", "Energies are from the valence-band top, and states are counted down to −17 eV. A shell may have gaps between its marks, so its centre is a mean and needn't be a level. Weight in a distant band can pull a mark far out, and the centre too.", "The shares of the highest filled and the lowest empty state are means over any states that are degenerate with them. Those within 0.3 eV can differ, since a flatter band nearby can outweigh that state.", "These states are calculated without spin–orbit coupling, which would split Hg 5d and Se 4p, and could mix or swap the make-up of the band edges.", "The remaining notes are on the crystal's structure and ground state.", "With spin–orbit coupling a gap in r²SCAN+rVV10 is usually too narrow, so it needn't be nearer the real one than the gap without."], "caution": "Some of these results are doubtful; see the notes after them.", "structure": {"cell": {"a": 3.623, "c": 7.21}, "sites": [["Hg", "1a", 0, 0, 0], ["Ge", "1b", "1/3", "2/3", 0.3781], ["Se", "1c", "2/3", "1/3", 0.5767]], "relaxed_in": "r²SCAN+rVV10", "starting_structure": "a calculated one from the Alexandria database"}, "values": {"filled_shells": {"Hg 5d": {"electrons_per_atom": 10.0, "centre_eV": -6.32, "lower_mark_eV": -6.6, "upper_mark_eV": -6.1}, "Ge 4s": {"electrons_per_atom": 1.8, "centre_eV": -7.37, "lower_mark_eV": -11.8, "upper_mark_eV": -1.5}, "Ge 4p": {"electrons_per_atom": 2.2, "centre_eV": null, "lower_mark_eV": null, "upper_mark_eV": -1.6}, "Se 4p": {"electrons_per_atom": 4.3, "centre_eV": -3.77, "lower_mark_eV": -7.7, "upper_mark_eV": -1.5}}, "shares_within_0.3_eV_of_the_valence_band_top_percent": {"Se 4p": 45, "Ge 4s": 19, "Ge 4p": 14, "Hg 5d": 1, "the rest": 21}, "shares_within_0.3_eV_of_the_conduction_band_bottom_percent": {"Ge 4p": 30, "Se 4p": 20, "Ge 4s": 1, "the rest": 48}, "shares_of_the_highest_filled_state_percent": {"Se 4p": 49, "Ge 4s": 21, "Ge 4p": 9, "Hg 5d": 1, "the rest": 20}, "shares_of_the_lowest_empty_state_percent": {"Ge 4p": 31, "Se 4p": 20, "Ge 4s": 1, "the rest": 47}}, "ground_state": {"method": "r²SCAN+rVV10", "program": "our DFT code", "energy_above_hull_meV_per_atom": 97, "magnetic_order": "none"}, "notes_on_the_results": {"notes": ["Part of Ge 4p lies far down, among the s bands, which pull its lower mark down to −12.1 eV, and can pull its centre too, which comes out at −4.33 eV, so neither is given as a value.", "The rest of the states lies in shells that aren't named, such as most elements' outer s, or in no orbital, as between the atoms. At the conduction-band bottom it is so large that the named shells are a poor description. Most metals' empty p shells aren't projected on, so their neighbours' counts and shares take in part of that weight.", "The remaining notes are on the crystal's structure and ground state.", "Another structure of this formula, one from Alexandria in space group P2_1/m, lies 25 meV per atom below the crystal.", "In r²SCAN+rVV10, a gap as narrow as this crystal's is often half the real one, or less."]}, "run_times": {"this_property": ["Our DFT code, r²SCAN+rVV10 single point with density of states (3 atoms, 324 k-points, 2,592-point k-mesh for the density of states): 21 s on 4 vCPUs (AMD EPYC)."]}}